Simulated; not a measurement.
{"material": "amorphous Ti₀.₉Al₀.₁O₁.₉₅ on 4H-SiC", "family": "amorphous insulators on GaN and silicon carbide", "design": {"channel": "4H-SiC", "host": "Ti", "guest": "Al", "share": 0.1, "nitrogen": 0}, "what": "one periodic stack of amorphous Ti₀.₉Al₀.₁O₁.₉₅ and 4H-SiC(0001), with two interfaces", "formula": "Al4Ti31C120H24O80Si120", "method": "Quenched from the melt with the learned potential PET-MAD, and partly relaxed in r²SCAN with the channel's inner planes held. The barriers use this stack's line-up, HSE06 edges for the channel, and dielectric-dependent PBE0 edges for the vibrating glass. The channel is two mirrored halves, whose backs are capped with hydrogen and face each other across a gap.", "check_against_measurements": {"summary": "Barriers for holes were compared with 18 photoemission values from three groups, mostly of simple oxides on GaN. A change of insulator within one group's values was 0.63 eV off, against 1.03 eV for predicting no change, but among the metal oxides alone it was hardly better than predicting no change. Barriers for electrons failed the same check (1.6 eV off, no better than no change), and oxynitrides, the interface's own dipole and the other properties are unchecked.", "properties": {"barrier for holes": {"bar": "missed, with an error in a change of 0.63 eV, where 0.5 was allowed and predicting no change gives 1.03", "least_change_taken_as_resolved": "0.65 eV"}}, "failed": {"barrier for electrons": "an error in a change of 1.63 eV, against a bar of 0.50 and 1.60 for predicting no change"}}, "known_limit": "Against 12 measured cases on GaN and SiC, ten of this method's conduction edges were within about 0.8 eV, as often high as low. MgO's was about 3 eV too low, and that of an oxide of Al and Ti 1.5 eV too high. So a change in the barrier for electrons between insulators was no better than predicting none.", "caveats": ["By our own rule, a cell is partly crystallised if its cations' strongest Bragg peak is over half a perfect crystal's. Glassy ones have 0.15 to 0.4 of it, and some lie between.", "The hybrid's gaps of these glasses can miss those of real films by about 2 eV either way. Silica's is 9.9 eV against a measured 8.9 (Afanas'ev and Stesmans, 2000), and MgO's barriers on GaN are 2.3 eV for holes and 0.1 for electrons, against a measured 1.2 and 2.8 (Supardan and colleagues, 2019)."], "why_null": "On GaN, this method put the conduction edge about 3 eV too low for MgO, and 1.5 eV too high for an oxide of Al and Ti, so it gives no barrier for electrons for insulators like those.", "quench_ps": 13.8, "partly_crystallised": false, "strongest_bragg_peak_of_the_cations": 0.302, "barriers_ev": {"electrons": null, "holes": 1.909}, "r2scan_gap_at_one_k_point_ev": 1.924, "largest_force_left_ev_angstrom": 0.444, "structure_from_learned_potential": {"lattice_angstrom": [[9.228, 5.328, 0.0], [-9.228, 5.328, 0.0], [0.0, 0.0, 45.335]], "sites_fractional": [["Si", 0.9971, 0.5011, 0.6032], ["Si", 0.1626, 0.8333, 0.6038], ["Si", 0.9983, 0.0011, 0.6041], ["Si", 0.1622, 0.3314, 0.6042], ["Si", 0.3307, 0.6668, 0.6044], ["Si", 0.3304, 0.1658, 0.6048], ["Si", 0.4968, 0.5007, 0.6052], ["Si", 0.6633, 0.8337, 0.6054], ["Si", 0.4976, 0.0023, 0.6057], ["Si", 0.6639, 0.3323, 0.6046], ["Si", 0.8298, 0.6675, 0.6033], ["Si", 0.8339, 0.1714, 0.6061], ["C", 0.1649, 0.6675, 0.5909], ["C", 0.331, 0.9998, 0.5908], ["C", 0.1653, 0.1663, 0.5906], ["C", 0.3299, 0.4989, 0.5908], ["C", 0.4979, 0.8356, 0.5912], ["C", 0.4977, 0.3337, 0.5916], ["C", 0.6633, 0.6672, 0.5906], ["C", 0.8311, 0.0022, 0.5921], ["C", 0.6658, 0.1668, 0.5913], ["C", 0.8293, 0.5, 0.5903], ["C", 0.9972, 0.8343, 0.5898], ["C", 0.998, 0.3344, 0.5902], ["Si", 0.1666, 0.6668, 0.5489], ["Si", 0.3331, 1.0, 0.5491], ["Si", 0.1666, 0.1664, 0.549], ["Si", 0.3328, 0.4997, 0.5492], ["Si", 0.4998, 0.834, 0.5494], ["Si", 0.4996, 0.3335, 0.5494], ["Si", 0.6658, 0.6668, 0.5491], ["Si", 0.8326, 0.0005, 0.5496], ["Si", 0.6667, 0.1664, 0.5494], ["Si", 0.8323, 0.4997, 0.5487], ["Si", 0.9996, 0.8337, 0.5486], ["Si", 0.9995, 0.3333, 0.5489], ["C", 0.1667, 0.5, 0.5352], ["C", 0.3333, 0.8333, 0.5352], ["C", 0.1667, 1.0, 0.5352], ["C", 0.3333, 0.3333, 0.5352], ["C", 0.5, 0.6667, 0.5352], ["C", 0.5, 0.1667, 0.5352], ["C", 0.6667, 0.5, 0.5352], ["C", 0.8333, 0.8333, 0.5352], ["C", 0.6667, 1.0, 0.5352], ["C", 0.8333, 0.3333, 0.5352], ["C", 0.0, 0.6667, 0.5352], ["C", 0.0, 0.1667, 0.5352], ["Si", 0.1667, 0.5, 0.4934], ["Si", 0.3333, 0.8333, 0.4934], ["Si", 0.1667, 1.0, 0.4934], ["Si", 0.3333, 0.3333, 0.4934], ["Si", 0.5, 0.6667, 0.4934], ["Si", 0.5, 0.1667, 0.4934], ["Si", 0.6667, 0.5, 0.4934], ["Si", 0.8333, 0.8333, 0.4934], ["Si", 0.6667, 1.0, 0.4934], ["Si", 0.8333, 0.3333, 0.4934], ["Si", 0.0, 0.6667, 0.4934], ["Si", 0.0, 0.1667, 0.4934], ["C", 0.1667, 0.6667, 0.4795], ["C", 0.3333, 0.0, 0.4795], ["C", 0.1667, 0.1667, 0.4795], ["C", 0.3333, 0.5, 0.4795], ["C", 0.5, 0.8333, 0.4795], ["C", 0.5, 0.3333, 0.4795], ["C", 0.6667, 0.6667, 0.4795], ["C", 0.8333, 0.0, 0.4795], ["C", 0.6667, 0.1667, 0.4795], ["C", 0.8333, 0.5, 0.4795], ["C", 0.0, 0.8333, 0.4795], ["C", 0.0, 0.3333, 0.4795], ["Si", 0.1667, 0.6667, 0.4379], ["Si", 0.3333, 0.0, 0.4379], ["Si", 0.1667, 0.1667, 0.4379], ["Si", 0.3333, 0.5, 0.4379], ["Si", 0.5, 0.8333, 0.4379], ["Si", 0.5, 0.3333, 0.4379], ["Si", 0.6667, 0.6667, 0.4379], ["Si", 0.8333, 0.0, 0.4379], ["Si", 0.6667, 0.1667, 0.4379], ["Si", 0.8333, 0.5, 0.4379], ["Si", 0.0, 0.8333, 0.4379], ["Si", 0.0, 0.3333, 0.4379], ["C", 1.0, 0.5, 0.4241], ["C", 0.1667, 0.8333, 0.4241], ["C", 0.0, 0.0, 0.4241], ["C", 0.1667, 0.3333, 0.4241], ["C", 0.3333, 0.6667, 0.4241], ["C", 0.3333, 0.1667, 0.4241], ["C", 0.5, 0.5, 0.4241], ["C", 0.6667, 0.8333, 0.4241], ["C", 0.5, 1.0, 0.4241], ["C", 0.6667, 0.3333, 0.4241], ["C", 0.8333, 0.6667, 0.4241], ["C", 0.8333, 0.1667, 0.4241], ["Si", 1.0, 0.5, 0.3823], ["Si", 0.1667, 0.8333, 0.3823], ["Si", 0.0, 0.0, 0.3823], ["Si", 0.1667, 0.3333, 0.3823], ["Si", 0.3333, 0.6667, 0.3823], ["Si", 0.3333, 0.1667, 0.3823], ["Si", 0.5, 0.5, 0.3823], ["Si", 0.6667, 0.8333, 0.3823], ["Si", 0.5, 1.0, 0.3823], ["Si", 0.6667, 0.3333, 0.3823], ["Si", 0.8333, 0.6667, 0.3823], ["Si", 0.8333, 0.1667, 0.3823], ["C", 0.1667, 0.6667, 0.3684], ["C", 0.3333, 0.0, 0.3684], ["C", 0.1667, 0.1667, 0.3684], ["C", 0.3333, 0.5, 0.3684], ["C", 0.5, 0.8333, 0.3684], ["C", 0.5, 0.3333, 0.3684], ["C", 0.6667, 0.6667, 0.3684], ["C", 0.8333, 0.0, 0.3684], ["C", 0.6667, 0.1667, 0.3684], ["C", 0.8333, 0.5, 0.3684], ["C", 0.0, 0.8333, 0.3684], ["C", 0.0, 0.3333, 0.3684], ["H", 0.1667, 0.6667, 0.3448], ["H", 0.3333, 0.0, 0.3448], ["H", 0.1667, 0.1667, 0.3448], ["H", 0.3333, 0.5, 0.3448], ["H", 0.5, 0.8333, 0.3448], ["H", 0.5, 0.3333, 0.3448], ["H", 0.6667, 0.6667, 0.3448], ["H", 0.8333, 0.0, 0.3448], ["H", 0.6667, 0.1667, 0.3448], ["H", 0.8333, 0.5, 0.3448], ["H", 0.0, 0.8333, 0.3448], ["H", 0.0, 0.3333, 0.3448], ["Si", 0.002, 0.5049, 0.9994], ["Si", 0.1649, 0.8344, 0.0001], ["Si", 0.0021, 0.0041, 0.9995], ["Si", 0.1629, 0.3311, 0.0018], ["Si", 0.3308, 0.6631, 0.9999], ["Si", 0.3317, 0.1701, 0.999], ["Si", 0.4995, 0.5026, 0.9999], ["Si", 0.6672, 0.8365, 0.0016], ["Si", 0.503, 0.0023, 0.998], ["Si", 0.6652, 0.3392, 0.9993], ["Si", 0.8336, 0.6703, 0.001], ["Si", 0.8308, 0.169, 0.9996], ["C", 0.1682, 0.6689, 0.014], ["C", 0.3348, 0.0022, 0.0122], ["C", 0.1651, 0.1665, 0.0147], ["C", 0.3317, 0.4988, 0.0143], ["C", 0.4978, 0.8329, 0.0134], ["C", 0.4984, 0.3358, 0.0137], ["C", 0.6667, 0.669, 0.0144], ["C", 0.8346, 0.0032, 0.0138], ["C", 0.6653, 0.1705, 0.0132], ["C", 0.8346, 0.5034, 0.0137], ["C", 0.9994, 0.8369, 0.0142], ["C", 0.9976, 0.3358, 0.0137], ["Si", 0.1671, 0.667, 0.0554], ["Si", 0.3341, 0.0006, 0.0546], ["Si", 0.1663, 0.1662, 0.0557], ["Si", 0.3333, 0.4997, 0.0557], ["Si", 0.4992, 0.8333, 0.0553], ["Si", 0.4995, 0.3336, 0.0552], ["Si", 0.6667, 0.6669, 0.0558], ["Si", 0.8339, 0.0007, 0.0555], ["Si", 0.6661, 0.1674, 0.055], ["Si", 0.8337, 0.5004, 0.0554], ["Si", 0.9999, 0.8342, 0.0556], ["Si", 0.9991, 0.3338, 0.0554], ["C", 0.1667, 0.5, 0.0693], ["C", 0.3333, 0.8333, 0.0693], ["C", 0.1667, 1.0, 0.0693], ["C", 0.3333, 0.3333, 0.0693], ["C", 0.5, 0.6667, 0.0693], ["C", 0.5, 0.1667, 0.0693], ["C", 0.6667, 0.5, 0.0693], ["C", 0.8333, 0.8333, 0.0693], ["C", 0.6667, 1.0, 0.0693], ["C", 0.8333, 0.3333, 0.0693], ["C", 0.0, 0.6667, 0.0693], ["C", 0.0, 0.1667, 0.0693], ["Si", 0.1667, 0.5, 0.1111], ["Si", 0.3333, 0.8333, 0.1111], ["Si", 0.1667, 1.0, 0.1111], ["Si", 0.3333, 0.3333, 0.1111], ["Si", 0.5, 0.6667, 0.1111], ["Si", 0.5, 0.1667, 0.1111], ["Si", 0.6667, 0.5, 0.1111], ["Si", 0.8333, 0.8333, 0.1111], ["Si", 0.6667, 1.0, 0.1111], ["Si", 0.8333, 0.3333, 0.1111], ["Si", 0.0, 0.6667, 0.1111], ["Si", 0.0, 0.1667, 0.1111], ["C", 0.1667, 0.6667, 0.125], ["C", 0.3333, 0.0, 0.125], ["C", 0.1667, 0.1667, 0.125], ["C", 0.3333, 0.5, 0.125], ["C", 0.5, 0.8333, 0.125], ["C", 0.5, 0.3333, 0.125], ["C", 0.6667, 0.6667, 0.125], ["C", 0.8333, 0.0, 0.125], ["C", 0.6667, 0.1667, 0.125], ["C", 0.8333, 0.5, 0.125], ["C", 0.0, 0.8333, 0.125], ["C", 0.0, 0.3333, 0.125], ["Si", 0.1667, 0.6667, 0.1666], ["Si", 0.3333, 0.0, 0.1666], ["Si", 0.1667, 0.1667, 0.1666], ["Si", 0.3333, 0.5, 0.1666], ["Si", 0.5, 0.8333, 0.1666], ["Si", 0.5, 0.3333, 0.1666], ["Si", 0.6667, 0.6667, 0.1666], ["Si", 0.8333, 0.0, 0.1666], ["Si", 0.6667, 0.1667, 0.1666], ["Si", 0.8333, 0.5, 0.1666], ["Si", 0.0, 0.8333, 0.1666], ["Si", 0.0, 0.3333, 0.1666], ["C", 1.0, 0.5, 0.1804], ["C", 0.1667, 0.8333, 0.1804], ["C", 0.0, 0.0, 0.1804], ["C", 0.1667, 0.3333, 0.1804], ["C", 0.3333, 0.6667, 0.1804], ["C", 0.3333, 0.1667, 0.1804], ["C", 0.5, 0.5, 0.1804], ["C", 0.6667, 0.8333, 0.1804], ["C", 0.5, 1.0, 0.1804], ["C", 0.6667, 0.3333, 0.1804], ["C", 0.8333, 0.6667, 0.1804], ["C", 0.8333, 0.1667, 0.1804], ["Si", 1.0, 0.5, 0.2222], ["Si", 0.1667, 0.8333, 0.2222], ["Si", 0.0, 0.0, 0.2222], ["Si", 0.1667, 0.3333, 0.2222], ["Si", 0.3333, 0.6667, 0.2222], ["Si", 0.3333, 0.1667, 0.2222], ["Si", 0.5, 0.5, 0.2222], ["Si", 0.6667, 0.8333, 0.2222], ["Si", 0.5, 1.0, 0.2222], ["Si", 0.6667, 0.3333, 0.2222], ["Si", 0.8333, 0.6667, 0.2222], ["Si", 0.8333, 0.1667, 0.2222], ["C", 0.1667, 0.6667, 0.2361], ["C", 0.3333, 0.0, 0.2361], ["C", 0.1667, 0.1667, 0.2361], ["C", 0.3333, 0.5, 0.2361], ["C", 0.5, 0.8333, 0.2361], ["C", 0.5, 0.3333, 0.2361], ["C", 0.6667, 0.6667, 0.2361], ["C", 0.8333, 0.0, 0.2361], ["C", 0.6667, 0.1667, 0.2361], ["C", 0.8333, 0.5, 0.2361], ["C", 0.0, 0.8333, 0.2361], ["C", 0.0, 0.3333, 0.2361], ["H", 0.1667, 0.6667, 0.2597], ["H", 0.3333, 0.0, 0.2597], ["H", 0.1667, 0.1667, 0.2597], ["H", 0.3333, 0.5, 0.2597], ["H", 0.5, 0.8333, 0.2597], ["H", 0.5, 0.3333, 0.2597], ["H", 0.6667, 0.6667, 0.2597], ["H", 0.8333, 0.0, 0.2597], ["H", 0.6667, 0.1667, 0.2597], ["H", 0.8333, 0.5, 0.2597], ["H", 0.0, 0.8333, 0.2597], ["H", 0.0, 0.3333, 0.2597], ["Ti", 0.837, 0.3768, 0.6626], ["O", 0.5148, 0.2474, 0.6978], ["O", 0.6241, 0.993, 0.7791], ["O", 0.8635, 0.0597, 0.7541], ["Ti", 0.6715, 0.495, 0.9357], ["O", 0.8511, 0.4968, 0.6944], ["O", 0.0094, 0.9781, 0.8565], ["Ti", 0.5148, 0.6915, 0.9391], ["Ti", 0.8474, 0.6599, 0.7288], ["O", 0.9836, 0.067, 0.6973], ["O", 0.0094, 0.0114, 0.9626], ["O", 0.13, 0.732, 0.9095], ["O", 0.1427, 0.3086, 0.6398], ["O", 0.3353, 0.8329, 0.7419], ["O", 0.1768, 0.4088, 0.848], ["O", 0.3075, 0.5565, 0.7463], ["Ti", 0.9913, 0.831, 0.6578], ["O", 0.3607, 0.569, 0.9126], ["O", 0.9963, 0.6384, 0.7418], ["O", 0.5268, 0.0024, 0.9624], ["O", 0.3835, 0.4667, 0.8017], ["O", 0.8392, 0.6803, 0.6397], ["O", 0.3343, 0.1611, 0.6412], ["O", 0.136, 0.939, 0.7414], ["O", 0.9386, 0.3218, 0.6894], ["O", 0.9195, 0.4183, 0.8594], ["Ti", 0.9988, 0.0103, 0.7339], ["O", 0.017, 0.524, 0.9634], ["Ti", 0.6289, 0.0027, 0.8226], ["O", 0.023, 0.3679, 0.7432], ["O", 0.5328, 0.8361, 0.9123], ["O", 0.476, 0.6716, 0.6979], ["O", 0.5797, 0.2548, 0.8628], ["Ti", 0.0226, 0.2205, 0.6713], ["Ti", 0.1902, 0.8226, 0.7187], ["O", 0.0588, 0.2161, 0.813], ["Ti", 0.962, 0.0164, 0.8201], ["O", 0.5774, 0.9345, 0.7228], ["Ti", 0.3851, 0.4109, 0.8901], ["O", 0.0346, 0.716, 0.8555], ["O", 0.3375, 0.6662, 0.6405], ["Al", 0.4426, 0.5407, 0.7672], ["O", 0.0382, 0.9618, 0.792], ["Al", 0.7259, 0.8859, 0.769], ["O", 0.3033, 0.1679, 0.8097], ["O", 0.1611, 0.6467, 0.7002], ["O", 0.2345, 0.8777, 0.7987], ["Al", 0.1779, 0.1564, 0.9406], ["O", 0.6688, 0.841, 0.9649], ["O", 0.7599, 0.1312, 0.8492], ["Ti", 0.0178, 0.3892, 0.8269], ["Al", 0.4426, 0.7399, 0.7306], ["Ti", 0.0988, 0.919, 0.8834], ["O", 0.819, 0.9924, 0.9185], ["Ti", 0.683, 0.0426, 0.9361], ["O", 0.417, 0.1282, 0.7557], ["Ti", 0.8403, 0.8587, 0.9354], ["O", 0.6993, 0.1741, 0.9096], ["O", 0.9823, 0.4981, 0.6393], ["O", 0.819, 0.1589, 0.9639], ["O", 0.4152, 0.3918, 0.7434], ["O", 0.2937, 0.9615, 0.6908], ["Ti", 0.1849, 0.7586, 0.8321], ["O", 0.4952, 0.5132, 0.6413], ["Ti", 0.1907, 0.4572, 0.9357], ["Ti", 0.4888, 0.666, 0.6595], ["O", 0.2728, 0.9626, 0.8583], ["Ti", 0.5328, 0.3079, 0.735], ["O", 0.9521, 0.8125, 0.9139], ["O", 0.5193, 0.3965, 0.9098], ["O", 0.666, 0.6795, 0.9226], ["O", 0.1443, 0.8304, 0.6399], ["O", 0.6478, 0.8205, 0.6415], ["Ti", 0.2288, 0.0207, 0.7796], ["O", 0.5122, 0.5253, 0.9641], ["O", 0.8354, 0.6756, 0.9643], ["O", 0.5185, 0.8471, 0.8452], ["O", 0.7689, 0.9211, 0.8087], ["O", 0.5078, 0.0766, 0.82], ["O", 0.2523, 0.6807, 0.8653], ["O", 0.137, 0.8164, 0.9649], ["O", 0.1083, 0.5761, 0.8146], ["Ti", 0.0018, 0.6738, 0.9403], ["O", 0.4926, 0.018, 0.6419], ["Ti", 0.2613, 0.3256, 0.8254], ["O", 0.8341, 0.8134, 0.7466], ["Ti", 0.0691, 0.5852, 0.8831], ["O", 0.663, 0.3644, 0.9639], ["O", 0.5598, 0.7256, 0.7609], ["Ti", 0.4454, 0.7245, 0.8763], ["O", 0.1444, 0.181, 0.7496], ["O", 0.3293, 0.6387, 0.9635], ["O", 0.9973, 0.9949, 0.6408], ["O", 0.849, 0.1939, 0.6425], ["O", 0.972, 0.7919, 0.697], ["Ti", 0.7392, 0.2565, 0.8735], ["Ti", 0.0069, 0.4994, 0.7151], ["O", 0.1493, 0.3168, 0.9658], ["Ti", 0.4247, 0.1057, 0.6676], ["O", 0.8356, 0.5266, 0.9172], ["Ti", 0.4047, 0.137, 0.8422], ["O", 0.6888, 0.2262, 0.7437], ["O", 0.1871, 0.3438, 0.6952], ["O", 0.6899, 0.4983, 0.741], ["O", 0.3443, 0.2833, 0.8586], ["O", 0.0645, 0.4519, 0.9097], ["O", 0.4798, 0.5836, 0.8665], ["O", 0.8707, 0.2941, 0.797], ["Ti", 0.2128, 0.3612, 0.7331], ["O", 0.1814, 0.0565, 0.9091], ["Ti", 0.5308, 0.026, 0.7487], ["Ti", 0.8508, 0.2288, 0.7606], ["O", 0.6685, 0.3255, 0.6411], ["O", 0.2191, 0.3104, 0.9164], ["O", 0.3167, 0.1767, 0.964]]}, "structure_after_r2scan": {"lattice_angstrom": [[9.228, 5.328, 0.0], [-9.228, 5.328, 0.0], [0.0, 0.0, 45.335]], "sites_fractional": [["Si", 0.9974, 0.4981, 0.6039], ["Si", 0.1617, 0.8345, 0.6048], ["Si", 0.9987, 0.0013, 0.6037], ["Si", 0.1634, 0.3304, 0.6036], ["Si", 0.3318, 0.6654, 0.6047], ["Si", 0.3322, 0.1637, 0.6055], ["Si", 0.4983, 0.4986, 0.6043], ["Si", 0.6634, 0.8311, 0.6052], ["Si", 0.498, 0.9992, 0.6047], ["Si", 0.6672, 0.3316, 0.6049], ["Si", 0.8325, 0.67, 0.6045], ["Si", 0.8323, 0.1659, 0.6041], ["C", 0.1647, 0.6672, 0.592], ["C", 0.3311, 0.9981, 0.5909], ["C", 0.1674, 0.1658, 0.5906], ["C", 0.3306, 0.498, 0.5906], ["C", 0.4982, 0.8332, 0.591], ["C", 0.4992, 0.3313, 0.5919], ["C", 0.6652, 0.6659, 0.5906], ["C", 0.8307, 0.9985, 0.5911], ["C", 0.6651, 0.1649, 0.5907], ["C", 0.8317, 0.5014, 0.5911], ["C", 0.9979, 0.8345, 0.59], ["C", 0.9985, 0.3328, 0.5899], ["Si", 0.1665, 0.6669, 0.5494], ["Si", 0.3327, 0.9995, 0.5492], ["Si", 0.1672, 0.1663, 0.549], ["Si", 0.3327, 0.4995, 0.5491], ["Si", 0.4998, 0.8335, 0.5493], ["Si", 0.4998, 0.3327, 0.5495], ["Si", 0.6666, 0.6666, 0.5491], ["Si", 0.8324, 0.9994, 0.5492], ["Si", 0.6663, 0.1661, 0.5491], ["Si", 0.8327, 0.5003, 0.5492], ["Si", 0.9996, 0.8336, 0.5487], ["Si", 0.9997, 0.3332, 0.5487], ["C", 0.1667, 0.5, 0.5352], ["C", 0.3333, 0.8333, 0.5352], ["C", 0.1667, 1.0, 0.5352], ["C", 0.3333, 0.3333, 0.5352], ["C", 0.5, 0.6667, 0.5352], ["C", 0.5, 0.1667, 0.5352], ["C", 0.6667, 0.5, 0.5352], ["C", 0.8333, 0.8333, 0.5352], ["C", 0.6667, 1.0, 0.5352], ["C", 0.8333, 0.3333, 0.5352], ["C", 0.0, 0.6667, 0.5352], ["C", 0.0, 0.1667, 0.5352], ["Si", 0.1667, 0.5, 0.4934], ["Si", 0.3333, 0.8333, 0.4934], ["Si", 0.1667, 1.0, 0.4934], ["Si", 0.3333, 0.3333, 0.4934], ["Si", 0.5, 0.6667, 0.4934], ["Si", 0.5, 0.1667, 0.4934], ["Si", 0.6667, 0.5, 0.4934], ["Si", 0.8333, 0.8333, 0.4934], ["Si", 0.6667, 1.0, 0.4934], ["Si", 0.8333, 0.3333, 0.4934], ["Si", 0.0, 0.6667, 0.4934], ["Si", 0.0, 0.1667, 0.4934], ["C", 0.1667, 0.6667, 0.4795], ["C", 0.3333, 0.0, 0.4795], ["C", 0.1667, 0.1667, 0.4795], ["C", 0.3333, 0.5, 0.4795], ["C", 0.5, 0.8333, 0.4795], ["C", 0.5, 0.3333, 0.4795], ["C", 0.6667, 0.6667, 0.4795], ["C", 0.8333, 0.0, 0.4795], ["C", 0.6667, 0.1667, 0.4795], ["C", 0.8333, 0.5, 0.4795], ["C", 0.0, 0.8333, 0.4795], ["C", 0.0, 0.3333, 0.4795], ["Si", 0.1667, 0.6667, 0.4379], ["Si", 0.3333, 0.0, 0.4379], ["Si", 0.1667, 0.1667, 0.4379], ["Si", 0.3333, 0.5, 0.4379], ["Si", 0.5, 0.8333, 0.4379], ["Si", 0.5, 0.3333, 0.4379], ["Si", 0.6667, 0.6667, 0.4379], ["Si", 0.8333, 0.0, 0.4379], ["Si", 0.6667, 0.1667, 0.4379], ["Si", 0.8333, 0.5, 0.4379], ["Si", 0.0, 0.8333, 0.4379], ["Si", 0.0, 0.3333, 0.4379], ["C", 1.0, 0.5, 0.4241], ["C", 0.1667, 0.8333, 0.4241], ["C", 0.0, 0.0, 0.4241], ["C", 0.1667, 0.3333, 0.4241], ["C", 0.3333, 0.6667, 0.4241], ["C", 0.3333, 0.1667, 0.4241], ["C", 0.5, 0.5, 0.4241], ["C", 0.6667, 0.8333, 0.4241], ["C", 0.5, 1.0, 0.4241], ["C", 0.6667, 0.3333, 0.4241], ["C", 0.8333, 0.6667, 0.4241], ["C", 0.8333, 0.1667, 0.4241], ["Si", 1.0, 0.5, 0.3823], ["Si", 0.1667, 0.8333, 0.3823], ["Si", 0.0, 0.0, 0.3823], ["Si", 0.1667, 0.3333, 0.3823], ["Si", 0.3333, 0.6667, 0.3823], ["Si", 0.3333, 0.1667, 0.3823], ["Si", 0.5, 0.5, 0.3823], ["Si", 0.6667, 0.8333, 0.3823], ["Si", 0.5, 1.0, 0.3823], ["Si", 0.6667, 0.3333, 0.3823], ["Si", 0.8333, 0.6667, 0.3823], ["Si", 0.8333, 0.1667, 0.3823], ["C", 0.1667, 0.6667, 0.3684], ["C", 0.3333, 0.0, 0.3684], ["C", 0.1667, 0.1667, 0.3684], ["C", 0.3333, 0.5, 0.3684], ["C", 0.5, 0.8333, 0.3684], ["C", 0.5, 0.3333, 0.3684], ["C", 0.6667, 0.6667, 0.3684], ["C", 0.8333, 0.0, 0.3684], ["C", 0.6667, 0.1667, 0.3684], ["C", 0.8333, 0.5, 0.3684], ["C", 0.0, 0.8333, 0.3684], ["C", 0.0, 0.3333, 0.3684], ["H", 0.1667, 0.6667, 0.3448], ["H", 0.3333, 0.0, 0.3448], ["H", 0.1667, 0.1667, 0.3448], ["H", 0.3333, 0.5, 0.3448], ["H", 0.5, 0.8333, 0.3448], ["H", 0.5, 0.3333, 0.3448], ["H", 0.6667, 0.6667, 0.3448], ["H", 0.8333, 0.0, 0.3448], ["H", 0.6667, 0.1667, 0.3448], ["H", 0.8333, 0.5, 0.3448], ["H", 0.0, 0.8333, 0.3448], ["H", 0.0, 0.3333, 0.3448], ["Si", 0.0027, 0.5049, 0.0001], ["Si", 0.1698, 0.8346, 0.0004], ["Si", 0.0058, 0.0024, 0.9987], ["Si", 0.1671, 0.335, 0.0015], ["Si", 0.3389, 0.6673, 0.0004], ["Si", 0.3345, 0.1683, 0.9991], ["Si", 0.5026, 0.4999, 0.9997], ["Si", 0.6684, 0.834, 0.0008], ["Si", 0.5064, 0.0012, 0.9985], ["Si", 0.6685, 0.3379, 0.9997], ["Si", 0.8361, 0.6679, 0.0009], ["Si", 0.8351, 0.1686, 1.0], ["C", 0.1719, 0.6687, 0.0137], ["C", 0.338, 0.0017, 0.0124], ["C", 0.1678, 0.1676, 0.0138], ["C", 0.3362, 0.5001, 0.0141], ["C", 0.5032, 0.835, 0.0141], ["C", 0.5006, 0.3337, 0.0135], ["C", 0.6689, 0.6676, 0.0138], ["C", 0.8373, 0.0011, 0.0129], ["C", 0.669, 0.1701, 0.0131], ["C", 0.8355, 0.502, 0.0143], ["C", 0.0027, 0.8355, 0.0138], ["C", 0.0001, 0.336, 0.0137], ["Si", 0.1678, 0.667, 0.0554], ["Si", 0.3346, 0.0002, 0.0548], ["Si", 0.1665, 0.1663, 0.0554], ["Si", 0.3341, 0.4998, 0.0556], ["Si", 0.5003, 0.8337, 0.0555], ["Si", 0.4997, 0.3331, 0.0552], ["Si", 0.6669, 0.6666, 0.0556], ["Si", 0.8343, 0.0, 0.0552], ["Si", 0.6667, 0.1673, 0.0551], ["Si", 0.8335, 0.5001, 0.0556], ["Si", 0.0002, 0.8339, 0.0555], ["Si", 0.9993, 0.3338, 0.0555], ["C", 0.1667, 0.5, 0.0693], ["C", 0.3333, 0.8333, 0.0693], ["C", 0.1667, 1.0, 0.0693], ["C", 0.3333, 0.3333, 0.0693], ["C", 0.5, 0.6667, 0.0693], ["C", 0.5, 0.1667, 0.0693], ["C", 0.6667, 0.5, 0.0693], ["C", 0.8333, 0.8333, 0.0693], ["C", 0.6667, 1.0, 0.0693], ["C", 0.8333, 0.3333, 0.0693], ["C", 0.0, 0.6667, 0.0693], ["C", 0.0, 0.1667, 0.0693], ["Si", 0.1667, 0.5, 0.1111], ["Si", 0.3333, 0.8333, 0.1111], ["Si", 0.1667, 1.0, 0.1111], ["Si", 0.3333, 0.3333, 0.1111], ["Si", 0.5, 0.6667, 0.1111], ["Si", 0.5, 0.1667, 0.1111], ["Si", 0.6667, 0.5, 0.1111], ["Si", 0.8333, 0.8333, 0.1111], ["Si", 0.6667, 1.0, 0.1111], ["Si", 0.8333, 0.3333, 0.1111], ["Si", 0.0, 0.6667, 0.1111], ["Si", 0.0, 0.1667, 0.1111], ["C", 0.1667, 0.6667, 0.125], ["C", 0.3333, 0.0, 0.125], ["C", 0.1667, 0.1667, 0.125], ["C", 0.3333, 0.5, 0.125], ["C", 0.5, 0.8333, 0.125], ["C", 0.5, 0.3333, 0.125], ["C", 0.6667, 0.6667, 0.125], ["C", 0.8333, 0.0, 0.125], ["C", 0.6667, 0.1667, 0.125], ["C", 0.8333, 0.5, 0.125], ["C", 0.0, 0.8333, 0.125], ["C", 0.0, 0.3333, 0.125], ["Si", 0.1667, 0.6667, 0.1666], ["Si", 0.3333, 0.0, 0.1666], ["Si", 0.1667, 0.1667, 0.1666], ["Si", 0.3333, 0.5, 0.1666], ["Si", 0.5, 0.8333, 0.1666], ["Si", 0.5, 0.3333, 0.1666], ["Si", 0.6667, 0.6667, 0.1666], ["Si", 0.8333, 0.0, 0.1666], ["Si", 0.6667, 0.1667, 0.1666], ["Si", 0.8333, 0.5, 0.1666], ["Si", 0.0, 0.8333, 0.1666], ["Si", 0.0, 0.3333, 0.1666], ["C", 1.0, 0.5, 0.1804], ["C", 0.1667, 0.8333, 0.1804], ["C", 0.0, 0.0, 0.1804], ["C", 0.1667, 0.3333, 0.1804], ["C", 0.3333, 0.6667, 0.1804], ["C", 0.3333, 0.1667, 0.1804], ["C", 0.5, 0.5, 0.1804], ["C", 0.6667, 0.8333, 0.1804], ["C", 0.5, 1.0, 0.1804], ["C", 0.6667, 0.3333, 0.1804], ["C", 0.8333, 0.6667, 0.1804], ["C", 0.8333, 0.1667, 0.1804], ["Si", 1.0, 0.5, 0.2222], ["Si", 0.1667, 0.8333, 0.2222], ["Si", 0.0, 0.0, 0.2222], ["Si", 0.1667, 0.3333, 0.2222], ["Si", 0.3333, 0.6667, 0.2222], ["Si", 0.3333, 0.1667, 0.2222], ["Si", 0.5, 0.5, 0.2222], ["Si", 0.6667, 0.8333, 0.2222], ["Si", 0.5, 1.0, 0.2222], ["Si", 0.6667, 0.3333, 0.2222], ["Si", 0.8333, 0.6667, 0.2222], ["Si", 0.8333, 0.1667, 0.2222], ["C", 0.1667, 0.6667, 0.2361], ["C", 0.3333, 0.0, 0.2361], ["C", 0.1667, 0.1667, 0.2361], ["C", 0.3333, 0.5, 0.2361], ["C", 0.5, 0.8333, 0.2361], ["C", 0.5, 0.3333, 0.2361], ["C", 0.6667, 0.6667, 0.2361], ["C", 0.8333, 0.0, 0.2361], ["C", 0.6667, 0.1667, 0.2361], ["C", 0.8333, 0.5, 0.2361], ["C", 0.0, 0.8333, 0.2361], ["C", 0.0, 0.3333, 0.2361], ["H", 0.1667, 0.6667, 0.2597], ["H", 0.3333, 0.0, 0.2597], ["H", 0.1667, 0.1667, 0.2597], ["H", 0.3333, 0.5, 0.2597], ["H", 0.5, 0.8333, 0.2597], ["H", 0.5, 0.3333, 0.2597], ["H", 0.6667, 0.6667, 0.2597], ["H", 0.8333, 0.0, 0.2597], ["H", 0.6667, 0.1667, 0.2597], ["H", 0.8333, 0.5, 0.2597], ["H", 0.0, 0.8333, 0.2597], ["H", 0.0, 0.3333, 0.2597], ["Ti", 0.8415, 0.3406, 0.6612], ["O", 0.5124, 0.1933, 0.6974], ["O", 0.6354, 0.9323, 0.7776], ["O", 0.8661, 0.9865, 0.7512], ["Ti", 0.6665, 0.4823, 0.9355], ["O", 0.8511, 0.4396, 0.6974], ["O", 0.0227, 0.9255, 0.8575], ["Ti", 0.4979, 0.6685, 0.9389], ["Ti", 0.8478, 0.5821, 0.7284], ["O", 0.9877, 0.9758, 0.6931], ["O", 0.0161, 0.9996, 0.9613], ["O", 0.1215, 0.6962, 0.908], ["O", 0.1447, 0.3079, 0.6395], ["O", 0.3372, 0.7717, 0.741], ["O", 0.1718, 0.3387, 0.8485], ["O", 0.3036, 0.4882, 0.7447], ["Ti", 0.9918, 0.8334, 0.6634], ["O", 0.3525, 0.5155, 0.9132], ["O", 0.9968, 0.5689, 0.7431], ["O", 0.5324, 0.9987, 0.9629], ["O", 0.3774, 0.4006, 0.8008], ["O", 0.8473, 0.6954, 0.641], ["O", 0.3345, 0.1504, 0.642], ["O", 0.1371, 0.8672, 0.7433], ["O", 0.949, 0.2759, 0.6872], ["O", 0.9044, 0.3557, 0.859], ["Ti", 0.9975, 0.9278, 0.7315], ["O", 0.0059, 0.5292, 0.9643], ["Ti", 0.6389, 0.9398, 0.8211], ["O", 0.0218, 0.2926, 0.742], ["O", 0.5124, 0.7881, 0.9086], ["O", 0.4701, 0.6193, 0.6967], ["O", 0.5787, 0.1992, 0.8606], ["Ti", 0.0327, 0.1786, 0.6669], ["Ti", 0.1905, 0.7604, 0.7171], ["O", 0.0633, 0.1456, 0.8124], ["Ti", 0.9665, 0.9489, 0.8208], ["O", 0.58, 0.8729, 0.7219], ["Ti", 0.3833, 0.3574, 0.8878], ["O", 0.0191, 0.6542, 0.8556], ["O", 0.3412, 0.6613, 0.6407], ["Al", 0.4374, 0.4756, 0.7663], ["O", 0.0443, 0.8889, 0.7942], ["Al", 0.7303, 0.8167, 0.7677], ["O", 0.3086, 0.1038, 0.8091], ["O", 0.1615, 0.5838, 0.7], ["O", 0.2445, 0.8088, 0.8001], ["Al", 0.1856, 0.0927, 0.938], ["O", 0.667, 0.8312, 0.9637], ["O", 0.7668, 0.0628, 0.8493], ["Ti", 0.0125, 0.3213, 0.8286], ["Al", 0.4381, 0.676, 0.7306], ["Ti", 0.1177, 0.8685, 0.8838], ["O", 0.8112, 0.9711, 0.918], ["Ti", 0.6909, 0.0324, 0.9389], ["O", 0.421, 0.0646, 0.7556], ["Ti", 0.833, 0.8356, 0.9344], ["O", 0.6998, 0.1484, 0.9095], ["O", 0.9827, 0.4826, 0.6402], ["O", 0.8292, 0.1586, 0.9638], ["O", 0.4107, 0.3246, 0.7433], ["O", 0.2899, 0.9094, 0.6915], ["Ti", 0.1746, 0.6831, 0.8338], ["O", 0.4971, 0.5068, 0.6402], ["Ti", 0.1727, 0.3846, 0.9278], ["Ti", 0.492, 0.6559, 0.6589], ["O", 0.2774, 0.9013, 0.8575], ["Ti", 0.5296, 0.244, 0.7356], ["O", 0.9627, 0.8044, 0.9151], ["O", 0.5243, 0.3648, 0.9105], ["O", 0.6688, 0.6604, 0.9218], ["O", 0.1437, 0.8459, 0.641], ["O", 0.649, 0.8157, 0.6412], ["Ti", 0.2314, 0.9449, 0.7805], ["O", 0.5166, 0.5115, 0.9634], ["O", 0.8402, 0.6693, 0.9639], ["O", 0.5208, 0.7833, 0.8421], ["O", 0.7749, 0.856, 0.8074], ["O", 0.5186, 0.0167, 0.8182], ["O", 0.2525, 0.6281, 0.8642], ["O", 0.1531, 0.8255, 0.9643], ["O", 0.0953, 0.5029, 0.8152], ["Ti", 0.0169, 0.6798, 0.942], ["O", 0.4921, 0.0056, 0.6413], ["Ti", 0.2604, 0.2586, 0.8249], ["O", 0.834, 0.7413, 0.7462], ["Ti", 0.9858, 0.5233, 0.8886], ["O", 0.6697, 0.3606, 0.9639], ["O", 0.5575, 0.6608, 0.76], ["Ti", 0.4346, 0.6702, 0.8742], ["O", 0.1399, 0.1067, 0.7466], ["O", 0.3604, 0.6647, 0.9645], ["O", 0.9997, 0.0064, 0.6404], ["O", 0.8433, 0.1758, 0.6404], ["O", 0.981, 0.7336, 0.6983], ["Ti", 0.732, 0.1876, 0.8709], ["Ti", 0.0103, 0.4344, 0.716], ["O", 0.1574, 0.3378, 0.9658], ["Ti", 0.4032, 0.0642, 0.6674], ["O", 0.8421, 0.513, 0.9129], ["Ti", 0.4104, 0.0719, 0.84], ["O", 0.6956, 0.1603, 0.7429], ["O", 0.1844, 0.2587, 0.6938], ["O", 0.6879, 0.4276, 0.7432], ["O", 0.3476, 0.2246, 0.8583], ["O", 0.0382, 0.4071, 0.9095], ["O", 0.4699, 0.5212, 0.8659], ["O", 0.8727, 0.2179, 0.7971], ["Ti", 0.2078, 0.2868, 0.7321], ["O", 0.2221, 0.0082, 0.9087], ["Ti", 0.5357, 0.9639, 0.7477], ["Ti", 0.85, 0.1529, 0.7605], ["O", 0.6829, 0.3231, 0.641], ["O", 0.1984, 0.2371, 0.9136], ["O", 0.322, 0.1664, 0.9638]]}, "definitions": "The barrier for holes is the channel's valence edge less the insulator's, and that for electrons is the insulator's conduction edge less the channel's. By our own rule, the glass's valence edge passes over one filled level for every 20 anions, which in oxides usually puts it 0.2 to 0.7 eV under the highest, and with nitrogen can put it further. Its conduction edge passes over up to as many empty levels that are spread over fewer than ten atoms.", "run_times": ["r²SCAN and HSE06 on the channel's crystal (8 atoms): 8 s on 16 vCPUs (Intel Xeon).", "melt, quench and vibrations of the glass with PET-MAD, 6 runs (106 atoms): 2,330 to 3,290 s each on 4 vCPUs (AMD EPYC).", "r²SCAN relaxation of the glass in the DFT code, 6 runs (106 atoms): 191 to 702 s each on 16 vCPUs (AMD EPYC, Intel Xeon).", "levels of the glass in the DFT code, once with HSE06 and twice with dielectric-dependent PBE0, 6 runs (106 atoms): 245 to 395 s each on 16 vCPUs (AMD EPYC).", "melt and quench of the insulator on the channel with PET-MAD, 10 runs (283 atoms): 729 to 1,799 s each on 16 vCPUs (AMD EPYC, Intel Xeon).", "r²SCAN relaxation of the stack in the DFT code, 10 runs (379 atoms): 219 to 431 s each on 16 vCPUs (AMD EPYC, Intel Xeon)."]}